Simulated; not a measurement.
{"formula": "Ba2ZnSbSe5", "space_group": "Cmc2_1", "property": "plasma frequency and Fermi velocity", "method": {"name": "r²SCAN+rVV10", "program": "The DFT code and BoltzTraP2 26.3.1", "known_error": "In our tests on 28 metals, its plasma frequencies missed the measured ones by 13% in the median and were mostly too high, most of all in the magnets Fe and FeSn, at 1.7 and 2.6 times the measured."}, "notes": ["BoltzTraP2 interpolated the bands from 204 irreducible k-points. The sums over the Fermi surface are at 300 K, without spin–orbit coupling. The plasma frequency is Drude's, unscreened. All electrons are taken to have one mean free path λ, which isn't calculated. Correlations that make electrons heavier are left out."], "values": {"plasma_frequency_eV": 1.46, "rms_fermi_velocity_1e5_m_per_s": 2.52, "resistivity_times_mean_free_path_1e-16_ohm_m2": 63.1, "lowest_plasma_frequency_eV": 1.12, "highest_plasma_frequency_eV": 1.68, "resistivity_times_mean_free_path_along_best_axis_1e-16_ohm_m2": 52.8, "resistivity_times_mean_free_path_along_worst_axis_1e-16_ohm_m2": 90.2}, "structure": {"cell": {"a": 4.264, "b": 18.954, "c": 12.689}, "sites": [["Ba", "4a", 0, 0.107, 0], ["Ba", "4a", 0, 0.1237, 0.3844], ["Zn", "4a", 0, 0.435, 0.2482], ["Sb", "4a", 0, 0.2158, 0.6703], ["Se", "4a", 0, 0.0645, 0.648], ["Se", "4a", 0, 0.2786, 0.0265], ["Se", "4a", 0, 0.3014, 0.3172], ["Se", "4a", 0, 0.3554, 0.6898], ["Se", "4a", 0, 0.5003, 0.4086]], "relaxed_in": "r²SCAN+rVV10", "starting_structure": "a calculated one from the Alexandria database"}, "ground_state": {"method": "r²SCAN+rVV10", "program": "dft", "energy_above_hull_meV_per_atom": 68, "magnetic_order": "none"}, "notes_on_the_results": {"notes": ["The plasma frequency is 1.68 eV along a, 1.52 along c and 1.12 along b, with a root mean square of 1.46. On their own k-mesh, these sums have 0.37 states per eV and atom at the Fermi level.", "The resistivity times λ is 52.8 × 10⁻¹⁶ Ω m² along c, 57.0 along a and 90.2 along b, with a harmonic mean of 63.1."]}, "run_times": {"this_property": ["r²SCAN+rVV10 single point with band energies, 5 runs (18 atoms, 120 k-points): from 30 s (bands at 34 k-points) to 4.2 min (bands at 320 k-points) on 16 vCPUs, summing to 9.7 min.", "BoltzTraP2, band interpolation and Boltzmann transport, 3 runs (18 atoms, 4 bands): from 1 s (34 irreducible k-points) to 2 s (204 irreducible k-points) on 4 vCPUs (AMD EPYC), summing to 4 s.", "Together these used 2.6 vCPU-hours."]}}